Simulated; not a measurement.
{"formula": "AgGeO(AsO4)", "space_group": "C2/c", "property": "lattice thermal conductivity", "of": {"temperature_K": 600}, "method": {"name": "the phonons' Boltzmann equation with three-phonon, four-phonon and isotope scattering, and wave-like tunnelling between branches, on forces from r²SCAN", "program": "The DFT code, phono3py 4.13 and FourPhonon 1.3, with our own scripts for the force constants", "known_error": "In our test of r²SCAN near 300 K on 7 crystals with such strongly damped phonons, it was typically a factor of 1.4 from the measured value, and mostly too low."}, "notes": ["The crystal is taken as perfectly ordered, and any mixing of its elements on one kind of site, as in a solid solution, would usually lower the conductivity, and greatly if their masses differ widely.", "The conductivity is a mean over directions, for the perfect lattice as it is at 0 K, whether or not that survives to this temperature.", "The force constants were fitted to the forces in 86 randomly displaced supercells, with Born charges found by perturbation theory with r²SCAN.", "The strongest bonds set the cubic forces' share, which says little of a loosely held atom.", "The carriers' medians are weighted by the heat that each mode carries, and that of the free path needn't be the product of the other two. These medians follow whichever modes still carry the heat, so more scattering can raise them.", "Branches are counted from the lowest at each wavevector.", "The phonons' mesh has 490 wavevectors, and a listed mode's share of the heat is that of all its equivalent wavevectors together. The modes nearest Γ also stand for the longer waves that the mesh misses, so their shares, and those of the lowest frequencies, depend on the mesh. The four-phonon rates are sampled at random, so the lifetime and share of a mode that is scattered mostly that way can be far off.", "Tunnelling between branches is in the conductivity, and is left out of the shares of the heat and of the medians.", "Wavevectors q are in the reciprocal axes of the conventional cell.", "The remaining notes are on the crystal's structure and ground state.", "r²SCAN puts Cu's and Ag's filled d levels too high, so such a compound's gap is typically 0.8 to 1.5 eV too narrow, and can close."], "caution": "Some of these results are doubtful; see the notes after them.", "values": {"conductivity_W_per_m_K": 2.0, "conductivity_by_axis_W_per_m_K": {"a": 2.0, "b": 1.8, "c": 2.1}, "principal_conductivities_W_per_m_K": [1.8, 2.0, 2.2], "isotopically_pure_conductivity_W_per_m_K": 2.0, "conductivity_in_100_nm_grains_W_per_m_K": 1.8, "conductivity_by_axis_within_one_100_nm_grain_W_per_m_K": {"a": 1.8, "b": 1.7, "c": 2.0}, "frequency_below_which_heat_is_carried_in_100_nm_grains_cm-1": {"50%": 90, "90%": 381}, "percent_of_heat_by_the_lowest_three_branches_in_100_nm_grains": 43, "lattice_thermal_diffusivity_mm2_per_s": 0.61, "isochoric_heat_capacity_MJ_per_m3_K": 3.28, "heat_carriers": {"median_free_path_nm": 3.2, "median_speed_km_per_s": 2.2, "median_lifetime_ps": 1.7, "percent_of_heat_capacity_that_carries_half_the_heat": 2.0}, "frequency_below_which_heat_is_carried_cm-1": {"50%": 77, "90%": 359}, "percent_of_heat_by_frequency_cm-1": {"0 to 100": 59, "100 to 200": 17, "200 to 300": 9, "300 to 400": 6, "400 to 500": 3, "500 to 600": 1, "over 600": 5}, "percent_of_heat_by_branch": {"1": 19, "2": 17, "3": 13, "4": 7, "5": 3, "6": 4, "7 to 48": 37}, "modes_that_carry_the_most_heat": [{"branch": 3, "at": "q = (0, 0, 1/7)", "equivalent_wavevectors": 2, "frequency_cm-1": 47, "speed_km_per_s": 5.0, "lifetime_ps": 9.2, "percent_of_heat": 2.9}, {"branch": 1, "at": "q = (1/7, 0, 0)", "equivalent_wavevectors": 2, "frequency_cm-1": 21, "speed_km_per_s": 2.5, "lifetime_ps": 34, "percent_of_heat": 2.6}, {"branch": 2, "at": "q = (0, 1/5, 1/7)", "equivalent_wavevectors": 4, "frequency_cm-1": 38, "speed_km_per_s": 3.3, "lifetime_ps": 7.7, "percent_of_heat": 1.8}, {"branch": 2, "at": "q = (0, 0, 1/7)", "equivalent_wavevectors": 2, "frequency_cm-1": 27, "speed_km_per_s": 3.8, "lifetime_ps": 9.8, "percent_of_heat": 1.7}, {"branch": 3, "at": "q = (1/7, 0, −1/7)", "equivalent_wavevectors": 2, "frequency_cm-1": 45, "speed_km_per_s": 4.8, "lifetime_ps": 5.8, "percent_of_heat": 1.7}, {"branch": 2, "at": "q = (1/7, 0, −1/7)", "equivalent_wavevectors": 2, "frequency_cm-1": 28, "speed_km_per_s": 3.9, "lifetime_ps": 8.2, "percent_of_heat": 1.6}, {"branch": 3, "at": "q = (1/7, 0, 0)", "equivalent_wavevectors": 2, "frequency_cm-1": 46, "speed_km_per_s": 5.9, "lifetime_ps": 3.7, "percent_of_heat": 1.6}, {"branch": 2, "at": "q = (1/7, 1/5, −1/7)", "equivalent_wavevectors": 4, "frequency_cm-1": 39, "speed_km_per_s": 3.4, "lifetime_ps": 6.2, "percent_of_heat": 1.5}], "heat_capacity_weighted_anharmonic_linewidth_percent_of_frequency": 5.6, "cubic_forces_at_classical_thermal_displacements_percent_of_harmonic": 22, "four_phonon_percent_of_heat_carrying_phonons_scattering": 17, "tunnelling_percent_of_conductivity": 34}, "structure": {"cell": {"a": 6.707, "b": 8.81, "c": 6.83, "beta": 113.94}, "sites": [["Ag", "4e", 0, 0.334, 0.25], ["Ge", "4a", 0, 0, 0], ["As", "4e", 0, 0.6884, 0.25], ["O", "4e", 0, 0.0656, 0.25], ["O", "8f", 0.104, 0.2001, 0.6109], ["O", "8f", 0.195, 0.4262, 0.9226]], "relaxed_in": "r²SCAN", "starting_structure": "a calculated one from the Alexandria database"}, "ground_state": {"method": "r²SCAN", "program": "dft", "energy_above_hull_meV_per_atom": 40, "magnetic_order": "none"}, "notes_on_the_results": {"notes": ["The direction of the lowest principal value lies along b.", "The conductivity would be 16% higher without four-phonon scattering, and unchanged in the relaxation-time approximation.", "Our own correction for the longest sound waves, which phono3py's mesh samples poorly, gives 8% of the conductivity.", "The grains' walls are taken to scatter every phonon. The conductivity in grains includes 0.68 W/(m K) of tunnelling, which was calculated again with the walls' scattering added to the modes' widths. The values by axis within one grain include tunnelling.", "Tunnelling isn't calculated again for the mean values without four-phonon scattering and with one isotope of each element, but is held at 0.68 W/(m K).", "By the fitted force constants, the lowest optical mode at Γ is 56 cm⁻¹, moving the atoms mostly along c, with 91% of its kinetic energy on Ag; and the lowest mode of the waves that double the cell, at q = (1/2, 1/2, 0), is 44 cm⁻¹, moving the atoms mostly along c, with 69% of its kinetic energy on Ag, 12% on O and 11% on Ge. A mode can be low because its atoms are heavy, so these shares needn't show which atom is held most loosely.", "At 600 K its phonons are strongly damped. Heat then also shifts their frequencies, which is left out, and can change the value by a third or more.", "A separate calculation of its harmonic spectrum, by frozen waves, found no imaginary mode at its own wavevectors."]}, "run_times": {"this_property": ["Drawing of randomly displaced supercells: 2 s on 4 vCPUs (AMD EPYC).", "r²SCAN single point, 88 runs: from 6 s (48 atoms, 12 k-points) to 54 s (80 atoms, 12 k-points) on 16 vCPUs, summing to 36 min.", "r²SCAN single point, 2 runs (48 atoms, 9 k-points): 22 to 29 s each on 4 vCPUs (Intel Xeon).", "r²SCAN DFPT permittivity and Born charges with their ground state (16 atoms, 144 k-points, further k-points of its own for the field's response): 2.5 min on 16 vCPUs (Intel Xeon).", "phono3py and FourPhonon, phonon Boltzmann transport with three-phonon scattering and randomly sampled four-phonon processes, after a fit of force constants to given forces (16 atoms, 490 three-phonon q-points): 7.3 min on 16 vCPUs (AMD EPYC).", "Together these used 12 vCPU-hours."]}}